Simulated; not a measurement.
{"material": "Fm-3m Co₂MnAl(110) on P6₃/mmc TiSe(10-10)", "family": "joints between two conductors", "design": {"substrate": "TiSe", "film": "Co2MnAl", "fit": 1}, "method": "Our DFT code. r²SCAN+rVV10 with PAW at 480 eV and a dipole correction, on two stoichiometric slabs that meet at one interface, in vacuum. Each slab is about 12 Å thick. The learned potential PET-MAD, with D3, thins the strained film, relaxes each slab's far face, and searches the placings of a few stored endings. It moves a magnetic metal, and some other magnets, only as a whole, and those thin as a usual metal does. For up to three pairs of endings, DFT then relaxes up to 6 Å on each side of the interface, with the rest of the film rigid, and the same atoms of each slab alone. The values are those of the pair with the highest work of separation less the cost of its two cuts, which is the potential's less what the bare slabs gain in DFT. The crystals were relaxed once beforehand in VASP's r²SCAN+rVV10, and PET-MAD ranked their faces.", "check_against_measurements": {"summary": "The works were compared with published values for 30 pairs. The 6 pairs of solid elements, whose values rest on estimated surface energies, were 0.27 J/m² off (root mean square), but the 24 of a metal on a carbide, nitride or boride, mostly measured as liquid drops and then raised by 28% (the median by which the solid metals' calculated surface energies exceed their liquids' measured surface tensions), were 1.3 J/m² too high on average, and their differences hardly beat predicting none (1.15 against 1.26 J/m²). The work functions of 41 faces, nearly all of elements, were 0.31 eV off, and 0.11 eV too low on average. Works between other compounds, and the distance, are unchecked. About a fifth of the library was added after this comparison: most of its magnets, ordered alloys and semimetals, every crystal of over 24 atoms, and those with Pr, Nd or a noble gas.", "properties": {"work of separation": {"bar": "missed, with an error in a change of 1.18 J/m², against a bar of 0.45 and 1.44 for predicting no change", "least_change_taken_as_resolved": "1.45 J/m²"}, "contact potential": {"bar": "missed, with an error in a change of 0.41 eV, against a bar of 0.30 and 0.82 for predicting no change", "least_change_taken_as_resolved": "0.45 eV"}}}, "no_result": "The electrons did not reach self-consistency.", "run_times": ["structure search with the learned potential PET-MAD and D3 (120 atoms): 174 s on 16 vCPUs (AMD EPYC).", "r²SCAN+rVV10 relaxation of a slab in our DFT code, with no result: 28,431 s on 16 vCPUs (Intel Xeon).", "r²SCAN+rVV10 relaxation of a slab in our DFT code, 2 runs (48 to 72 atoms): 158 to 403 s each on 16 vCPUs (Intel Xeon).", "r²SCAN+rVV10 single point of a slab in our DFT code, 2 runs (48 to 72 atoms): 91 to 311 s each on 16 vCPUs (Intel Xeon)."]}